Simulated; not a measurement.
{"material": "CoSn₂ on AlAs(110)", "family": "metallic compounds on III–V and II–VI semiconductors", "design": {"semiconductor": "AlAs", "face": "(110)", "contact": "CoSn2"}, "name": "CoSn₂ on AlAs(110)", "semiconductor": "AlAs", "semiconductor_face": "(110)", "contact": "CoSn2", "contact_structure": "relaxed from COD 1524261", "contact_space_group": "I4/mcm", "spin": "none, so any magnetic order is left out", "terminating_element": null, "segregated_element": null, "method": "Periodic cells of alternating semiconductor and contact, each with two interfaces and its own orientation of the contact, which takes the strain. The learned potential PET-MAD chose each cell's endings and arrangement. Our DFT code then relaxed all but the semiconductor's middle in r²SCAN (PAW, 480 eV). A barrier joins r²SCAN's Fermi level to the bulk's HSE06 band edges through the electrostatic potential in that middle, with spin–orbit coupling in the valence edge. It and the interface energy are means of the cell's two interfaces. The interface energy is against the bulk semiconductor and the strained contact, whose strain energy is the learned potential's, at the chemical potentials given, which are in the middle of any range that is left free, and against the pure element for any added atoms. That with no reservoir has each cell at the potentials that favour it least, of those that the two crystals allow. A relaxation has settled once its forces are under 0.12 eV/Å and the next step promises under 0.03 eV, or once they are under 0.35 eV/Å and two steps have gained under 0.03 eV.", "check_against_measurements": {"summary": "This method failed its comparison with measurements on such contacts. Against 47 published barriers of cleanly laid contacts on III–V crystals, nearly all pure metals and two on an antimony-covered face, it was 0.30 eV off (root mean square), and 0.19 eV too low on average. The difference between two contacts on one crystal was 0.22 eV off, which is worse than the 0.17 eV of predicting none, though the difference between two semiconductors under one metal did beat that. These compounds, the ordered alloys and interface energies are unchecked. So these values are this method's, and aren't known to be a real contact's.", "properties": {}}, "notes": ["with one cell, the barrier is that of the arrangement found, and another search could give a different one", "arsenic's chemical potential is against its layers as r²SCAN relaxed them, which lie much further apart than in grey arsenic", "every interface is clean and at 0 K; the search lets the outer 3 to 4 Å of each crystal mix, which for a reactive metal can take up most or all of the contact, as that may be only 11 Å thick", "the search is short and can miss the lowest arrangement, and the barriers have no image lowering or band bending", "the k-mesh is shifted to leave out the zone's centre, so states at a band's very edge aren't sampled; a negative barrier means that the Fermi level lies in the band, and its size is rough", "VASP supplied the band edges' small steps from the k-mesh to the true extrema, and the spin–orbit shift"], "electron_barrier_eV": 0.8, "hole_barrier_eV": 1.2, "hse06_band_gap_eV": 1.99, "interface_energy_J_per_m2": 0.85, "interface_energy_with_no_reservoir_J_per_m2": 0.93, "values_are": "means over the cells", "cells_without_a_result": 0, "barrier_standard_error_eV": 0.14, "barrier_standard_error_is": "from the 0.14 eV by which such a contact's cells usually scatter", "chemical_potentials_against_the_elements_eV": {"Al": -0.63, "As": -0.63, "Co": 0.03, "Sn": 0.03}, "cells": [{"contact_face": "(100)", "contact_strains_percent": [4.5, -4.6], "area_angstrom2": 68.4, "formula": "Al40As39Co16Sn38", "electron_barrier_eV": 0.8, "hole_barrier_eV": 1.2, "interface_energy_J_per_m2": 0.85, "k_mesh": [6, 2, 1], "largest_force_eV_per_angstrom": 0.06, "relaxation_settled": true, "thickest_mixed_layer_angstrom": 0.4, "contact_atoms": 54, "contact_atoms_over_3.6_angstrom_from_the_semiconductors": 37, "structure_from_the_learned_potential": {"lattice_angstrom": [[0.0, 5.676, 0.0], [-12.041, 0.0, 0.0], [-5.678, 0.028, 41.853]], "species": ["Sn", "Sn", "Sn", "Sn", "Co", "Co", "Co", "Co", "Sn", "Sn", "Sn", "Sn", "Sn", "Sn", "Sn", "Al", "As", "Al", "As", "As", "Al", "As", "As", "Al", "As", "Al", "Al", "Al", "Al", "Al", "As", "As", "As", "Al", "As", "Al", "As", "Al", "As", "Al", "As", "Al", "As", "Al", "As", "Al", "As", "Al", "As", "Al", "As", "Al", "As", "Al", "As", "Al", "As", "Al", "As", "Al", "As", "Al", "As", "Al", "As", "Al", "As", "Al", "As", "Al", "As", "Al", "As", "Al", "As", "As", "As", "As", "Al", "Al", "Al", "Al", "Al", "As", "Al", "As", "As", "Al", "As", "Al", "Al", "As", "As", "Sn", "Sn", "Sn", "Al", "Sn", "Sn", "Sn", "Sn", "Co", "Co", "Co", "Co", "Sn", "Sn", "Sn", "Sn", "Sn", "Sn", "Sn", "Sn", "Co", "Co", "Co", "Co", "Sn", "Sn", "Sn", "Sn", "Sn", "Sn", "Sn", "Sn", "Co", "Co", "Co", "Co", "Sn", "Sn", "Sn", "Sn"], "cartesian_positions_angstrom": [[-11.285, 4.69, -17.392], [-3.191, 1.864, -17.196], [-9.27, 1.838, -17.159], [-5.253, 4.681, -16.938], [-7.259, 3.205, -16.253], [-7.24, 0.482, -16.226], [-1.165, 0.434, -16.158], [-1.143, 3.305, -16.119], [-11.22, 1.936, -14.995], [-3.1, 4.646, -14.947], [-5.308, 1.866, -14.978], [-8.732, 4.65, -14.746], [-11.753, 4.807, -14.386], [-2.191, 1.753, -14.22], [-8.009, 1.748, -14.028], [-6.039, 2.88, -12.185], [-4.01, 4.334, -12.184], [-9.931, 2.749, -12.042], [-8.043, 4.347, -12.04], [-12.01, 4.126, -11.862], [-2.088, 2.883, -11.799], [-6.007, 1.478, -10.122], [-10.014, 1.398, -10.02], [-4.061, 5.67, -10.095], [-2.025, 1.354, -9.95], [-7.992, 5.719, -10.029], [-12.016, 5.694, -9.979], [-6.012, 2.827, -8.044], [-10.015, 2.853, -8.018], [-2.028, 2.848, -7.994], [-4.028, 4.268, -8.06], [-8.006, 4.265, -8.044], [-12.041, 4.24, -8.016], [0.0, 0.0, -6.021], [-2.007, 1.419, -6.021], [-8.028, 0.0, -6.021], [-10.034, 1.419, -6.021], [-4.014, 0.0, -6.021], [-6.021, 1.419, -6.021], [-10.034, 2.838, -4.014], [0.0, 4.257, -4.014], [-6.021, 2.838, -4.014], [-8.028, 4.257, -4.014], [-2.007, 2.838, -4.014], [-4.014, 4.257, -4.014], [-8.028, 0.0, -2.007], [-10.034, 1.419, -2.007], [-4.014, 0.0, -2.007], [-6.021, 1.419, -2.007], [0.0, 0.0, -2.007], [-2.007, 1.419, -2.007], [-6.021, 2.838, 0.0], [-8.028, 4.257, 0.0], [-2.007, 2.838, 0.0], [-4.014, 4.257, 0.0], [-10.034, 2.838, 0.0], [-12.041, 4.257, 0.0], [-4.014, 0.0, 2.007], [-6.021, 1.419, 2.007], [0.0, 0.0, 2.007], [-2.007, 1.419, 2.007], [-8.028, 0.0, 2.007], [-10.034, 1.419, 2.007], [-2.007, 2.838, 4.014], [-4.014, 4.257, 4.014], [-10.034, 2.838, 4.014], [0.0, 4.257, 4.014], [-6.021, 2.838, 4.014], [-8.028, 4.257, 4.014], [0.0, 0.0, 6.021], [-2.007, 1.419, 6.021], [-8.028, 0.0, 6.021], [-10.034, 1.419, 6.021], [-4.014, 0.0, 6.021], [-6.021, 1.419, 6.021], [-12.04, 4.25, 8.03], [-4.024, 4.256, 8.029], [-8.026, 4.267, 8.069], [-10.03, 2.843, 8.001], [-2.004, 2.849, 8.018], [-6.037, 2.837, 8.026], [-3.986, 5.748, 9.976], [-0.024, 5.653, 10.042], [-10.048, 1.358, 9.964], [-8.041, 5.659, 10.111], [-1.977, 1.439, 10.042], [-6.042, 1.417, 10.065], [-10.136, 2.868, 11.828], [-3.983, 4.318, 11.925], [-5.989, 2.93, 11.99], [-1.98, 2.858, 12.047], [0.001, 4.341, 12.103], [-8.114, 4.223, 12.16], [-10.746, 1.739, 14.232], [-2.834, 4.87, 14.328], [-5.032, 1.865, 14.32], [-8.602, 4.694, 14.611], [-1.932, 1.983, 14.845], [-11.729, 4.653, 15.069], [-7.94, 1.861, 15.223], [-5.828, 4.718, 15.28], [-9.847, 3.291, 16.263], [-3.869, 3.337, 16.252], [-9.84, 0.404, 16.27], [-3.921, 0.55, 16.281], [-11.907, 1.874, 17.247], [-5.896, 1.913, 17.384], [-1.868, 4.74, 17.333], [-7.891, 4.711, 17.435], [-8.892, 1.869, 18.362], [-2.855, 1.905, 18.318], [-10.906, 4.708, 18.342], [-4.877, 4.747, 18.354], [-6.889, 3.302, 19.487], [-0.858, 3.305, 19.411], [-6.894, 0.469, 19.496], [-0.859, 0.468, 19.404], [-4.865, 1.887, 20.47], [-10.916, 1.878, 20.486], [-2.84, 4.726, 20.475], [-8.91, 4.716, 20.516], [-5.89, 4.723, 21.503], [-11.902, 4.717, 21.544], [-7.903, 1.884, 21.537], [-1.85, 1.883, 21.499], [-3.865, 0.479, 22.524], [-9.899, 0.456, 22.594], [-3.869, 3.291, 22.517], [-9.896, 3.309, 22.602], [-1.887, 4.714, 23.661], [-7.929, 4.724, 23.676], [-11.883, 1.873, 23.635], [-5.872, 1.886, 23.635]]}, "structure_relaxed_in_r2scan": {"lattice_angstrom": [[0.0, 5.676, 0.0], [-12.041, 0.0, 0.0], [-5.665, 0.054, 41.798]], "species": ["Sn", "Sn", "Sn", "Sn", "Co", "Co", "Co", "Co", "Sn", "Sn", "Sn", "Sn", "Sn", "Sn", "Sn", "Al", "As", "Al", "As", "As", "Al", "As", "As", "Al", "As", "Al", "Al", "Al", "Al", "Al", "As", "As", "As", "Al", "As", "Al", "As", "Al", "As", "Al", "As", "Al", "As", "Al", "As", "Al", "As", "Al", "As", "Al", "As", "Al", "As", "Al", "As", "Al", "As", "Al", "As", "Al", "As", "Al", "As", "Al", "As", "Al", "As", "Al", "As", "Al", "As", "Al", "As", "Al", "As", "As", "As", "As", "Al", "Al", "Al", "Al", "Al", "As", "Al", "As", "As", "Al", "As", "Al", "Al", "As", "As", "Sn", "Sn", "Sn", "Al", "Sn", "Sn", "Sn", "Sn", "Co", "Co", "Co", "Co", "Sn", "Sn", "Sn", "Sn", "Sn", "Sn", "Sn", "Sn", "Co", "Co", "Co", "Co", "Sn", "Sn", "Sn", "Sn", "Sn", "Sn", "Sn", "Sn", "Co", "Co", "Co", "Co", "Sn", "Sn", "Sn", "Sn"], "cartesian_positions_angstrom": [[-11.374, 4.668, -17.428], [-3.176, 1.85, -17.206], [-9.279, 1.821, -17.13], [-5.275, 4.671, -16.875], [-7.273, 3.178, -16.232], [-7.268, 0.459, -16.209], [-1.168, 0.418, -16.165], [-1.146, 3.29, -16.099], [-11.237, 1.926, -14.974], [-3.075, 4.649, -14.968], [-5.325, 1.864, -14.981], [-8.716, 4.612, -14.732], [-11.72, 4.805, -14.408], [-2.208, 1.742, -14.219], [-8.0, 1.692, -13.992], [-6.029, 2.877, -12.173], [-4.007, 4.347, -12.187], [-9.935, 2.767, -12.056], [-8.04, 4.36, -12.048], [-12.023, 4.129, -11.872], [-2.094, 2.878, -11.807], [-6.005, 1.481, -10.102], [-10.018, 1.41, -10.024], [-4.051, 5.673, -10.098], [-2.023, 1.363, -9.936], [-7.997, 5.729, -10.032], [-12.018, 5.7, -9.993], [-6.012, 2.835, -8.045], [-10.02, 2.857, -8.028], [-2.025, 2.855, -7.999], [-4.028, 4.275, -8.052], [-8.009, 4.271, -8.039], [-12.04, 4.25, -8.013], [0.0, 0.0, -6.021], [-2.007, 1.419, -6.021], [-8.028, 0.0, -6.021], [-10.034, 1.419, -6.021], [-4.014, 0.0, -6.021], [-6.021, 1.419, -6.021], [-10.034, 2.838, -4.014], [0.0, 4.257, -4.014], [-6.021, 2.838, -4.014], [-8.028, 4.257, -4.014], [-2.007, 2.838, -4.014], [-4.014, 4.257, -4.014], [-8.028, 0.0, -2.007], [-10.034, 1.419, -2.007], [-4.014, 0.0, -2.007], [-6.021, 1.419, -2.007], [0.0, 0.0, -2.007], [-2.007, 1.419, -2.007], [-6.021, 2.838, 0.0], [-8.028, 4.257, 0.0], [-2.007, 2.838, 0.0], [-4.014, 4.257, 0.0], [-10.034, 2.838, 0.0], [-12.041, 4.257, 0.0], [-4.014, 0.0, 2.007], [-6.021, 1.419, 2.007], [0.0, 0.0, 2.007], [-2.007, 1.419, 2.007], [-8.028, 0.0, 2.007], [-10.034, 1.419, 2.007], [-2.007, 2.838, 4.014], [-4.014, 4.257, 4.014], [-10.034, 2.838, 4.014], [0.0, 4.257, 4.014], [-6.021, 2.838, 4.014], [-8.028, 4.257, 4.014], [0.0, 0.0, 6.021], [-2.007, 1.419, 6.021], [-8.028, 0.0, 6.021], [-10.034, 1.419, 6.021], [-4.014, 0.0, 6.021], [-6.021, 1.419, 6.021], [-12.037, 4.255, 8.024], [-4.017, 4.265, 8.03], [-8.022, 4.27, 8.06], [-10.025, 2.844, 8.01], [-2.0, 2.85, 8.032], [-6.03, 2.841, 8.035], [-3.976, 5.752, 9.996], [-0.008, 5.65, 10.052], [-10.034, 1.36, 9.958], [-8.028, 5.656, 10.115], [-1.964, 1.445, 10.053], [-6.032, 1.422, 10.058], [-10.108, 2.851, 11.849], [-3.971, 4.311, 11.939], [-5.975, 2.925, 11.994], [-1.962, 2.845, 12.086], [0.024, 4.334, 12.109], [-8.09, 4.23, 12.166], [-10.732, 1.724, 14.231], [-2.827, 4.862, 14.375], [-5.044, 1.838, 14.335], [-8.588, 4.692, 14.636], [-1.928, 1.983, 14.923], [-11.749, 4.654, 15.074], [-7.961, 1.847, 15.212], [-5.816, 4.707, 15.295], [-9.869, 3.292, 16.266], [-3.887, 3.3, 16.265], [-9.85, 0.377, 16.279], [-3.926, 0.547, 16.3], [-11.905, 1.864, 17.236], [-5.894, 1.902, 17.381], [-1.901, 4.738, 17.344], [-7.93, 4.711, 17.45], [-8.893, 1.874, 18.348], [-2.852, 1.908, 18.322], [-10.928, 4.704, 18.338], [-4.9, 4.737, 18.346], [-6.888, 3.301, 19.455], [-0.86, 3.305, 19.393], [-6.894, 0.479, 19.467], [-0.864, 0.471, 19.38], [-4.864, 1.889, 20.449], [-10.932, 1.883, 20.479], [-2.827, 4.727, 20.481], [-8.905, 4.723, 20.494], [-5.875, 4.726, 21.447], [-11.9, 4.723, 21.535], [-7.915, 1.891, 21.507], [-1.855, 1.883, 21.48], [-3.868, 0.481, 22.515], [-9.901, 0.458, 22.576], [-3.868, 3.287, 22.505], [-9.894, 3.319, 22.585], [-1.892, 4.718, 23.633], [-7.95, 4.731, 23.635], [-11.887, 1.881, 23.601], [-5.862, 1.896, 23.599]]}}], "notes_on_the_results": {"notes": ["the search could add or remove atoms at the chemical potentials given, as if from a reservoir, and the interface energy includes what that gained; had the two crystals been their only source, with pure elements left over, the same cells would give 0.93 J/m², or less if those elements reacted in turn"]}, "run_times": ["structure search with the learned potential PET-MAD (133 atoms): 732 s on 16 vCPUs (AMD EPYC).", "r²SCAN relaxation in our DFT code (133 atoms): 106 s on 16 vCPUs (AMD EPYC).", "r²SCAN single point in our DFT code (133 atoms): 667 s on 16 vCPUs (AMD EPYC)."]}